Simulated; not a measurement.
{"formula": "ZnBeSi2N4", "space_group": "I-4", "property": "point defect", "of": {"defect": "Al on Zn's site"}, "method": {"name": "HSE06 supercell at one k-point, with the atoms held where r²SCAN left them after a search in PBEsol, and corrected for its size", "program": "VASP 6.6.1, with our DFT code for the band gap and the permittivities, and pydefect 0.10.1 for the correction"}, "notes": ["Charges from +1 to −1 were calculated, in a supercell of 96 atoms whose images lie 9.9 Å apart. There, at one mean-value k-point, away from Γ, VASP relaxed ten defect structures with PBEsol, and then, with r²SCAN, the best at each charge that the defect held. A relaxation stops, often at its first step in the second functional, once it is predicted to gain under 4 meV more in the first or 8 meV in the second, and that gain is counted. One that runs out of steps may have up to 50 meV left. The size correction (after Kumagai and Oba) uses a static permittivity of 8.7 to 9.1 by axis.", "Only the nearest neighbours are listed, so longer bonds may be left out.", "The remaining notes are on the crystal's structure and ground state.", "The gap in r²SCAN is typically 20 to 30% too narrow, by our tests."], "caution": "Some of these results are doubtful; see the notes after them.", "values": {"host_band_gap_eV": 4.79, "stable_charges": [1, 0], "transition_levels": [{"charges": "+1/0", "above_valence_band_eV": 4.71, "below_conduction_band_eV": 0.07, "kind": "shallow donor"}]}, "structure": {"cell": {"a": 4.24, "c": 8.256}, "sites": [["Zn", "2a", 0, 0, 0], ["Be", "2c", 0, 0.5, 0.25], ["Si", "2b", 0, 0, 0.5], ["Si", "2d", 0, 0.5, 0.75], ["N", "8g", 0.219, 0.2311, 0.6336]], "relaxed_in": "r²SCAN", "starting_structure": "a calculated one from the Open Quantum Materials Database"}, "ground_state": {"method": "r²SCAN", "program": "our DFT code", "energy_above_hull_meV_per_atom": 51, "magnetic_order": "none"}, "notes_on_the_results": {"notes": ["VASP then ran HSE06 on two of the defect's structures and on the perfect cell, with the atoms held. Those are the states that were stable in r²SCAN or might become so, and the hybrid hasn't tested any other charge. The valence-band top is the perfect cell's highest level, moved by r²SCAN's step from its k-point to the true top, and the gap of 4.8 eV is HSE06's by our DFT code.", "As the Fermi level rises through the gap, the defect's charge goes from +1 to 0. (+1/0) is shallow: no deeper state of its electron was found, and a hydrogen-like model with a calculated band mass of 0.44 free-electron masses binds it by roughly 0.075 eV. No negative state was found to be stable in the gap.", "Counting from the valence-band top, the study from r²SCAN's energies, in the same gap, has (+1/0) shallow, about 0.075 eV from the conduction-band bottom by a hydrogen-like model.", "At a charge of +1, it has 4 N at 1.89 Å, where Zn had 4 N at 1.98 Å.", "In HSE06 some of the charge is in a band at a charge of 0, so that state is left out.", "These further numbers aren't settled. A state at a charge of 0 isn't counted, since some of the charge is in a band. If it is counted, then by HSE06's own states, at +1 and 0, (+1/0) lies 0.28 eV inside the conduction band. The energy of so spread an electron depends on the cell. At its one k-point, the perfect crystal's lowest empty level lies 0.79 eV above the conduction-band bottom, and the electron gains up to 0.15 eV by exchange with itself.", "A shallow level's depth isn't the hybrid's own, since the model takes its mass and permittivity from the study in r²SCAN. HSE06 often makes so wide a gap too narrow, by a few tenths of an eV or, in the widest, by over 2 eV, so levels may lie further from one edge or both than is given, and one just inside the true gap may be missed."], "on_the_method": {"known_error": "Twenty donors' levels were 0.13 eV from measured ones on average, but the eight deeper than 0.1 eV were 0.3 off and the worst 1.2."}}, "run_times": {"this_property": ["Our DFT code, r²SCAN single point (8 atoms, 128 k-points): 6 s on 4 vCPUs (Intel Xeon Platinum 8259CL).", "Our DFT code, HSE06 single point with band energies (8 atoms, 75 k-points, bands at 3 k-points): 19 s on 16 vCPUs (AMD EPYC).", "Our DFT code, r²SCAN single point with band energies (8 atoms, 245 k-points, bands at 4 k-points): 7 s on 4 vCPUs (AMD EPYC).", "Our DFT code, r²SCAN DFPT Γ-point phonons, permittivity and Born charges with their ground state (8 atoms, 128 k-points, further k-points of its own for the field's response): 12 s on 16 vCPUs (AMD EPYC).", "pydefect, finite-size charge corrections, 13 runs: 2 to 3 s each on 4 vCPUs, summing to 32 s.", "Its runs, timed or not, include those on the perfect crystal, and the semilocal search for the defect's structures."]}}